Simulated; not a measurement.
{"formula": "TlTaTeO6", "space_group": "P312", "property": "refractive index and optical absorption", "method": {"name": "r²SCAN by independent particles, moved to HSE06's gap, without excitons, local fields, phonons or spin–orbit coupling", "program": "dft", "known_error": "In our tests on 54 crystals with direct gaps over 1.2 eV, it missed the refractive index measured below the gap by 3% on average, while Abbe numbers were about a quarter too high, and absorption near the edge was often only half the measured."}, "notes": ["If p, d or f levels of Tl and Te form a band edge, spin–orbit coupling mixes them, which can brighten a weak or forbidden transition, though not one that parity forbids, and can shrink the spread between polarisations.", "The onsets share the error of HSE06's gap. In our tests on 25 oxides of early transition metals to which it gave 2 to 4 eV, HSE06 missed the measured gap, mostly an edge of absorption, by 0.4 eV on average, and was usually too wide.", "The remaining notes are on the crystal's structure and ground state.", "The gap in r²SCAN is typically 20 to 30% too narrow, by our tests."], "values": {"refractive_index_at_long_wavelengths": 1.96, "electronic_permittivity": 3.82, "refractive_index_at_589_nm": 2.01, "refractive_index_at_589_nm_by_polarisation": {"across c": 2.03, "along c": 1.97}, "birefringence_at_long_wavelengths": 0.068, "birefringence_at_589_nm": 0.065, "abbe_number": null, "onset_of_direct_absorption_at_1_per_μm_eV": 3.63, "onset_above_band_gap_eV": 1.14, "onset_of_direct_absorption_at_10_per_μm_eV": 5.01, "direct_absorption_at_589_nm_per_μm": 0, "efficiency_of_an_ideal_solar_cell_0.5_μm_thick_by_direct_absorption_percent": 5.9}, "structure": {"cell": {"a": 5.312, "c": 6.165}, "sites": [["Tl", "1a", 0, 0, 0], ["Ta", "1d", "1/3", "2/3", 0.5], ["Te", "1f", "2/3", "1/3", 0.5], ["O", "6l", 0.3973, 0.0086, 0.6773]], "relaxed_in": "r²SCAN", "starting_structure": "a calculated one from the Alexandria database"}, "ground_state": {"method": "r²SCAN", "program": "dft", "energy_above_hull_meV_per_atom": 87, "magnetic_order": "none"}, "notes_on_the_results": {"notes": ["Every transition is moved up by 0.76 eV, which makes the least direct gap 2.49 eV, as in HSE06. That is also its band gap.", "The transition across r²SCAN's least direct gap, at A, is weak: its Kane energy 2|p|²/m is 0.34 eV, as a mean over polarisations (0.00 across c and 1.0 along c). The first transition at that point whose mean Kane energy is 1 eV or more lies 2.49 eV higher.", "Direct absorption that is under 1 per μm, but can still matter in a thick piece, begins at the least direct gap of 2.49 eV.", "Some polarisation reaches 1 per μm at 2.53 eV, and each has done so by 3.57 eV. But they don't all reach it at once until 4.70 eV. By axis, it is first reached at 3.56 eV across c and 2.53 eV along c.", "Up to 9 eV, the mean ε₂, smoothed by 0.1 eV, has peaks of 3.4 at 5.5 eV, 5.1 at 7.0 eV, 4.1 at 7.7 eV and 3.6 at 8.3 eV.", "The mean index rises by 0.0573 from 656 to 486 nm, for an Abbe number of 17.7, which doesn't count, since the crystal absorbs at or near those wavelengths.", "Sunlight (AM1.5G) offers 6.3 mA/cm² above the band gap of 2.49 eV, of which a film 500 nm thick on a mirror, with no reflection at its front, absorbs 3.0. With only the radiative loss of a perfect absorber with that gap, a film's efficiency would be 5.9%.", "The remaining notes are on the crystal's structure and ground state.", "The crystal lies 87 meV per atom above another structure of this formula, one built by analogy with a form of TlTaWO₆, in space group Ima2."]}, "run_times": {"this_property": ["HSE06 single point with band energies (9 atoms, 81 k-points, bands at 2 k-points): 17 s on 16 vCPUs (Intel Xeon).", "r²SCAN single point with independent-particle optics (9 atoms, 150 k-points, 75-point k-mesh for the optics, 76 bands, k·p interpolation between the k-points): 36 s on 4 vCPUs (AMD EPYC).", "r²SCAN single point with independent-particle optics (9 atoms, 150 k-points, 1 k-point for the optics, 20 empty bands): 13 s on 4 vCPUs (Intel Xeon).", "Together these used 7.8 vCPU-minutes."]}}